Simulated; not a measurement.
{"formula": "Cu4O3", "space_group": "I4_1/amd", "property": "relaxed structure and ground state", "method": {"name": "BLYP", "program": "dft", "in_general": "The crystal is relaxed with density functional theory in a plane-wave PAW code, using BLYP, a GGA functional, with spin. DFT starts from a learned potential's guess (PET-MAD or PET-OMat) where that lies near the starting structure, and from the starting structure too where the guess goes far. A few collinear magnetic orders are tried wherever a moment survives, and the relaxation keeps the starting symmetry unless such an order lowers it. All this is at 0 K, for perfectly ordered crystals, without zero-point energy, spin–orbit coupling, a Hubbard U or long-range dispersion forces.", "caveats": ["The ground state's runs didn't search the filling of the open d or f shell, so a state of lower energy, perhaps with a gap, may have been missed."]}, "values": {"volume_Å3_per_atom": 12.9, "density_g_per_cm3": 5.56, "formation_energy_eV_per_atom": -0.637, "band_gap_eV": 0.05, "least_direct_gap_eV": 0.28, "magnetic_order": "antiferromagnetic", "net_spin_moment_μB_per_formula_unit": 0.0, "largest_atomic_spin_moment_μB": 0.42}, "structure": {"origin_choice": 2, "cell": {"a": 6.032, "c": 9.926}, "sites": [["Cu", "8c", 0, 0, 0], ["Cu", "8d", 0, 0, 0.5], ["O", "4a", 0, 0.75, 0.125], ["O", "8e", 0, 0.25, 0.14]], "relaxed_in": "BLYP", "starting_structure": "a measured one from the Crystallography Open Database", "before_relaxation": {"space_group": "I4_1/amd", "origin_choice": 2, "cell": {"a": 5.837, "c": 9.932}, "sites": [["Cu", "8c", 0, 0, 0], ["Cu", "8d", 0, 0, 0.5], ["O", "4a", 0, 0.75, 0.125], ["O", "8e", 0, 0.25, 0.1327]]}}, "measured": ["Measured at an unlisted temperature: a = 5.837 Å and c = 9.932 Å (O’Keeffe and Bovin, American Mineralogist 63, 180, 1978; COD 9000603). The relaxed volume is 6.7% larger. In the measured cell, the relaxed fractional coordinates put every atom within 0.08 Å of its measured place."], "notes_on_the_results": {"notes": ["Relaxed Cu₄O₃: space group I4_1/amd, 14 atoms in the primitive cell, 12.90 Å³ per atom, 5.56 g/cm³", "Neighbours: Cu1 has 4 O (2 at 1.95 and 2 at 2.05 Å) [CuO₄ square, angles 82 to 98°]. Cu2 has 2 O at 1.86 Å (180° apart). O1 has 4 Cu at 1.95 Å. O2 has 4 Cu (2 at 1.86 and 2 at 2.05 Å). The shortest Cu–Cu distance is 3.02 Å.", "Formation energy: −0.637 eV per atom, from fcc Cu (space group Fm-3m) and O₂ molecules.", "Magnetism: antiferromagnetic, with no net moment. Spins are opposed in half of the Cu1–Cu1 pairs at 3.02 Å and in 3/4 at 3.27 Å. The moments within atomic spheres, whose radii are about 0.4 of each atom's shortest bond and so grow with it, are Cu1 ±0.42; O2 ±0.13 and 0.00 μB.", "This is the lowest state found from nine collinear starts. On the structure relaxed from parallel spins, rougher runs with fewer k-points give the states these energies in meV per magnetic atom, by the share of Cu1–Cu1 pairs that are opposed: this order (half at 3.02 Å, 3/4 at 3.27 Å and half at 5.80 Å), −10.2; all at 3.02 Å, half at 3.27 Å and all at 5.80 Å, −8.1; all at 3.02 Å, half at 3.27 Å and none at 5.80 Å, −6.7; half at 3.02 Å, 1/4 at 3.27 Å and half at 5.80 Å, −4.9; parallel (0.3 μB on Cu), 0. With each relaxed and with the full k-points, this state lies 13.3 meV per magnetic atom below parallel spins. The list leaves out further states, from −0.9 up. The atoms that count as magnetic here are half of the Cu.", "This order strains the crystal by up to 0.2% and shifts atoms by up to 0.03 Å, which is averaged out in the structure above.", "Band gap (BLYP): 0.05 eV, indirect. The least direct gap is 0.28 eV. That is in the zone of the magnetic cell, which is twice as large as the crystal's primitive cell and folds its bands."]}, "run_times": {"this_calculation": ["BLYP single point, 8 runs: from 5 s (14 atoms, 200 k-points, light settings) to 52 s (28 atoms, 100 k-points, spin-polarised, light settings) on 4 vCPUs (AMD EPYC), summing to 2.5 min.", "BLYP single point, 7 runs (spin-polarised): from 11 s (14 atoms, 200 k-points, light settings) to 52 s (28 atoms, 256 k-points) on 16 vCPUs, summing to 3.2 min.", "BLYP relaxation, 3 runs (spin-polarised): from 15 s (14 atoms, 245 k-points, 6 steps) to 56 s (28 atoms, 108 k-points, 4 steps) on 16 vCPUs (Intel Xeon), summing to 1.8 min.", "BLYP single point with band energies, 3 runs (28 atoms, 256 k-points, spin-polarised): from 53 s (bands at 7 k-points) to 92 s (bands at 123 k-points) on 16 vCPUs, summing to 3.6 min.", "Together these used 2.5 vCPU-hours."]}}